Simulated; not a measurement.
{"formula": "Sr3Ag2Au4", "space_group": "C2/m", "property": "Bader charges", "method": {"name": "r²SCAN, with Bader's analysis of the density", "program": "our DFT code", "known_error": "In our tests on over 100 crystals, our DFT code's and VASP's mean charges of an element differed by 0.01 e in the median, and by about 0.3 e at most, in perchlorates, where our DFT code's match a calculation with all the electrons."}, "notes": ["A Bader charge is not an oxidation state: in a salt it's usually smaller, and in an alloy it also counts how the atoms share the space.", "Our own script averages the atoms' charges, and gives any maximum of the density on a bond between two like atoms of a non-metal or metalloid to those atoms.", "Electrons between the atoms, as in an electride, count as an atom's unless the density has a maximum there.", "The values leave out spin–orbit coupling."], "values": {"mean_charges_e": {"Sr": 1.44, "Ag": -0.36, "Au": -0.9}, "mean_basin_volumes_Å3": {"Sr": 19.3, "Ag": 24.9, "Au": 30.3}}, "structure": {"cell": {"a": 11.319, "b": 4.752, "c": 9.151, "beta": 111.62}, "sites": [["Sr", "2a", 0, 0, 0], ["Sr", "4i", 0.3504, 0, 0.3175], ["Ag", "4i", 0.3548, 0, 0.6892], ["Au", "4i", 0.0775, 0, 0.4096], ["Au", "4i", 0.2801, 0, 0.9422]], "relaxed_in": "r²SCAN", "starting_structure": "a calculated one from the Alexandria database"}, "ground_state": {"method": "r²SCAN", "program": "our DFT code", "energy_above_hull_meV_per_atom": 8, "magnetic_order": "none"}, "run_times": {"this_property": ["Our DFT code, r²SCAN single point with Bader charges (9 atoms, 480 k-points): 15 s on 16 vCPUs (AMD EPYC)."]}}